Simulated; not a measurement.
{"formula": "C12H9Cl2NO4", "space_group": "P-1", "property": "relaxed structure and formation energy", "method": {"name": "r²SCAN+rVV10", "program": "dft", "known_error": "On molecular and organic crystals with hydrogen in our tests, none with a Hubbard U, it put 14 formation energies 0.1 eV per atom below their measured enthalpies, and made volumes 5% too small, on average. Its competing phases and elements may have used any of our builds. Put on one zero, their energies agreed within 0.13 meV per atom in nine of ten, but about one magnetic run in fifty ended in another state."}, "notes": ["The hull is built from a list of measured and predicted phases of these elements, in the same method. Most of those were relaxed by a learned potential and then loosely by DFT, which in a few left the potential's cell as it was.", "The formation energy leaves out zero-point energy, which matters with so much hydrogen, and in our tests those of compounds rich in N–H bonds lay 0.06 to 0.19 eV per atom below their measured enthalpies.", "The cohesive energy is relative to free atoms, and not to free molecules.", "An organic compound can lie far above the hull and still keep, since its bonds change only over high barriers.", "The groups are judged by their atoms' distances, and leave out bonds to metals.", "A label such as C1 counts that element's sites, in the structure's order.", "The formation energy is relative to graphite, H₂ molecules, O₂ molecules, N₂ molecules and Cl₂ molecules.", "Our list of phases has no other structure of this formula, so none was compared."], "caution": "Some of these results are doubtful; see the notes after them.", "structure": {"cell": {"a": 7.173, "b": 9.086, "c": 9.658, "alpha": 101.72, "beta": 104.26, "gamma": 96.6}, "sites": [["C", "2i", 0.0094, 0.4852, 0.1863], ["C", "2i", 0.0323, 0.2948, 0.589], ["C", "2i", 0.1006, 0.739, 0.3348], ["C", "2i", 0.1208, 0.628, 0.2192], ["C", "2i", 0.147, 0.4387, 0.6283], ["C", "2i", 0.2451, 0.9554, 0.9617], ["C", "2i", 0.2731, 0.1006, 0.0643], ["C", "2i", 0.2845, 0.9534, 0.8102], ["C", "2i", 0.3021, 0.4805, 0.559], ["C", "2i", 0.3447, 0.2307, 0.032], ["C", "2i", 0.3465, 0.0932, 0.7813], ["C", "2i", 0.3839, 0.2322, 0.886], ["H", "2i", 0.018, 0.3892, 0.1028], ["H", "2i", 0.0479, 0.2106, 0.4979], ["H", "2i", 0.1899, 0.6574, 0.7589], ["H", "2i", 0.191, 0.8508, 0.3663], ["H", "2i", 0.2253, 0.6517, 0.1593], ["H", "2i", 0.2599, 0.4226, 0.4426], ["H", "2i", 0.3377, 0.6035, 0.5736], ["H", "2i", 0.4334, 0.4406, 0.6121], ["H", "2i", 0.44, 0.4438, 0.0846], ["O", "2i", 0.1959, 0.8329, 0.9877], ["O", "2i", 0.2599, 0.8261, 0.7244], ["O", "2i", 0.3847, 0.3638, 0.1265], ["O", "2i", 0.4477, 0.3597, 0.8704], ["N", "2i", 0.1188, 0.5441, 0.7379], ["Cl", "2i", 0.2289, 0.1058, 0.2326], ["Cl", "2i", 0.3946, 0.0942, 0.6146]], "relaxed_in": "r²SCAN+rVV10", "before_relaxation": {"source": "a measured one from the Crystallography Open Database", "space_group": "P-1", "cell": {"a": 7.375, "b": 9.147, "c": 9.73, "alpha": 101.63, "beta": 103.92, "gamma": 97.45}, "sites": [["C", "2i", 0.0141, 0.4865, 0.1918], ["C", "2i", 0.0354, 0.2908, 0.593], ["C", "2i", 0.0983, 0.742, 0.3337], ["C", "2i", 0.1231, 0.6298, 0.2231], ["C", "2i", 0.1463, 0.4357, 0.6299], ["C", "2i", 0.2436, 0.9548, 0.9613], ["C", "2i", 0.2735, 0.1009, 0.0644], ["C", "2i", 0.2841, 0.9519, 0.8118], ["C", "2i", 0.2992, 0.4786, 0.5611], ["C", "2i", 0.3438, 0.2299, 0.0317], ["C", "2i", 0.3502, 0.0907, 0.7838], ["C", "2i", 0.3867, 0.2299, 0.8876], ["H", "2i", 0.022, 0.4017, 0.1198], ["H", "2i", 0.054, 0.215, 0.5181], ["H", "2i", 0.173, 0.6387, 0.7549], ["H", "2i", 0.175, 0.8386, 0.3613], ["H", "2i", 0.217, 0.6508, 0.1713], ["H", "2i", 0.267, 0.4223, 0.4575], ["H", "2i", 0.325, 0.5859, 0.5704], ["H", "2i", 0.418, 0.454, 0.6156], ["H", "2i", 0.424, 0.428, 0.084], ["O", "2i", 0.1909, 0.8338, 0.9876], ["O", "2i", 0.2565, 0.8245, 0.7258], ["O", "2i", 0.3795, 0.3644, 0.1248], ["O", "2i", 0.452, 0.3567, 0.872], ["N", "2i", 0.115, 0.5421, 0.7351], ["Cl", "2i", 0.2264, 0.1055, 0.23], ["Cl", "2i", 0.3996, 0.0911, 0.6189]]}}, "values": {"formation_energy_eV_per_atom": -0.301, "energy_above_hull_meV_per_atom": 289, "cohesive_energy_eV_per_atom": 5.03, "band_gap_eV": 1.25, "gap_is_direct": true, "least_direct_gap_eV": 1.25, "density_g_per_cm3": 1.71, "volume_Å3_per_atom": 10.51, "magnetic_order": "none", "covalent_groups_of_non_metals_per_formula_unit": {"C6H8N": 1, "C6HCl2O4": 1}, "dimensions_of_bonding": 0, "is_polar": false, "nearest_neighbours_Å": {"H–O": 0.99, "H–N": 1.05, "C–H": 1.08, "C–O": 1.22, "C–N": 1.34, "C–C": 1.36, "C–Cl": 1.72}, "neighbours": {"C1": "1 H at 1.08 Å, 1 N at 1.34 Å and 1 C at 1.38 Å (N–C–C 120°)", "C2, C3 and C4": "1 H at 1.08 Å and 2 C at 1.38 to 1.39 Å (C–C–C 118 to 120°)", "C5": "1 N at 1.35 Å and 2 C at 1.39 and 1.48 Å", "C6, C8, C10 and C12": "1 O at 1.22 to 1.31 Å and 2 C at 1.36 to 1.55 Å", "C7 and C11": "2 C at 1.36 to 1.44 Å (120 to 123° apart) and 1 Cl at 1.72 to 1.73 Å", "C9": "3 H at 1.09 Å and 1 C at 1.48 Å", "H1, H2, H4, H5, H6, H7 and H8": "1 C at 1.08 to 1.09 Å", "H3": "1 N at 1.05 Å, facing 1 O at 1.68 Å (N–H···O 158°)", "H9": "1 O at 0.99 Å, facing 1 O at 1.79 Å (O–H···O 143°)", "O1, O2 and O4": "1 C at 1.22 to 1.25 Å", "O3": "1 H at 0.99 Å and 1 C at 1.31 Å", "N": "1 H at 1.05 Å and 2 C at 1.34 and 1.35 Å (C–N–C 123°)", "Cl1 and Cl2": "1 C at 1.72 to 1.73 Å"}, "lowest_mixture_of_other_formulas": [{"formula": "C", "share_of_atoms": 0.393}, {"formula": "NH4Cl", "space_group": "P-43m", "share_of_atoms": 0.214, "formation_energy_eV_per_atom": -0.706, "structure_is_from": "the Materials Project"}, {"formula": "(H3O)Cl·2H2O", "space_group": "Cc", "share_of_atoms": 0.196, "formation_energy_eV_per_atom": -1.036, "structure_is_from": "the Materials Project"}, {"formula": "CO2", "space_group": "Pa-3", "share_of_atoms": 0.107, "formation_energy_eV_per_atom": -1.384, "structure_is_from": "the Materials Project"}, {"formula": "(H3O)Cl", "space_group": "R3m", "share_of_atoms": 0.089, "formation_energy_eV_per_atom": -0.969, "structure_is_from": "the Materials Project"}], "energy_above_that_mixture_meV_per_atom": 289}, "measured": ["Measured at 100 K: a = 7.375 Å, b = 9.147 Å, c = 9.730 Å, α = 101.63°, β = 103.92° and γ = 97.45° (Adam et al., CrystEngComm, 2010; COD 7211682). The relaxed volume is 4.0% smaller. In the measured cell, the relaxed fractional coordinates put every atom but H within 0.07 Å of its measured place, and every H within 0.19 Å. A measured place of H is often rough, above all where it was found with X-rays, which hardly see H and put it too near the atom that it is bonded to."], "notes_on_the_results": {"notes": ["DFT reaches this structure both by itself and after a learned potential has taken the relaxation's first steps. No distortion of lower symmetry was looked for, except any that an order of spins or orbitals brings, so the crystal may be unstable against one.", "The strongest bonds, judged by their lengths, form separate C₆H₈N and C₆HO₄Cl₂ groups, and the shortest contact between those is H–O at 1.68 Å. Between atoms other than H it is O–O at 2.65 Å.", "No moments survive from a start with parallel spins.", "The band gap is direct, at the zone-boundary point k = (0, 0.5, −0.5). The conduction bands are as low at the zone-boundary point k = (0, 0.5, 0), to within 0.01 eV. Here k is in the reciprocal axes of the conventional cell.", "In our tests on crystals of molecules, so narrow a gap in r²SCAN+rVV10 was typically 25 to 40% narrower than HSE06's, which may itself be too narrow."]}, "run_times": {"relaxation_and_ground_state": ["The learned potential PET-MAD, first guess at the structure, which DFT may not use (56 atoms): 37 s on 4 vCPUs (AMD EPYC).", "r²SCAN+rVV10 single point, 2 runs (56 atoms, 18 k-points, spin-polarised): 13 to 26 s each on 16 vCPUs (Intel Xeon).", "r²SCAN+rVV10 relaxation, 5 runs (56 atoms): from 7 s (24 k-points, 2 steps) to 37 s (80 k-points, 2 steps) on 16 vCPUs, summing to 2.1 min.", "r²SCAN+rVV10 single point with band energies, 2 runs (56 atoms, 24 k-points): 30 s (bands at 76 k-points) and 33 s (bands at 31 k-points) on 16 vCPUs (Intel Xeon).", "Together these used 63 vCPU-minutes."]}}